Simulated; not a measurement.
{"formula": "HfMnB4", "space_group": "P6/mmm", "property": "altermagnetism and spin splitting", "method": {"name": "r²SCAN", "program": "dft", "known_error": "Its classing of a given order agreed with a second analysis for all 137 antiferromagnets in our tests, so it is as sure as the calculated order and structure."}, "notes": ["The values leave out spin–orbit coupling.", "The remaining notes are on the crystal's structure and ground state.", "r²SCAN can give a metal moments that are too large, or that the real one lacks, and can choose the wrong order."], "structure": {"cell": {"a": 3.082, "c": 6.459}, "sites": [["Hf", "1a", 0, 0, 0], ["Mn", "1b", 0, 0, 0.5], ["B", "4h", "1/3", "2/3", 0.268]], "relaxed_in": "r²SCAN", "starting_structure": "a calculated one from the Open Quantum Materials Database"}, "values": {"is_altermagnet": false, "largest_spin_moment_within_a_sphere_μB": 2.88}, "ground_state": {"method": "r²SCAN", "program": "dft", "energy_above_hull_meV_per_atom": 30, "magnetic_order": "antiferromagnetic"}, "notes_on_the_results": {"notes": ["In the calculated order, spins are parallel out to 6.16 Å, and opposed in all of the Mn–Mn pairs at 6.46 Å and in all at 7.16 Å. The real crystal's pattern can be another.", "It isn't an altermagnet, since a translation takes one spin's atoms to the other's, which makes the two spins' bands the same at every k-point. None of the orders that were searched is one."]}}